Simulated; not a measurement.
{"formula": "Sr2MgNi3Sn4", "space_group": "P-4m2", "property": "plasma frequency and Fermi velocity", "method": {"name": "r²SCAN", "program": "The DFT code and BoltzTraP2 26.3.1", "known_error": "In our tests on 28 metals, its plasma frequencies missed the measured ones by 13% in the median and were mostly too high, most of all in the magnets Fe and FeSn, at 1.7 and 2.6 times the measured."}, "notes": ["BoltzTraP2 interpolated the bands from 1507 irreducible k-points. The sums over the Fermi surface are at 300 K, without spin–orbit coupling. The plasma frequency is Drude's, unscreened. All electrons are taken to have one mean free path λ, which isn't calculated. Correlations that make electrons heavier are left out."], "structure": {"cell": {"a": 4.517, "c": 10.831}, "sites": [["Sr", "2g", 0, 0.5, 0.2547], ["Mg", "1a", 0, 0, 0], ["Ni", "1b", 0.5, 0.5, 0], ["Ni", "2g", 0, 0.5, 0.6174], ["Sn", "1c", 0.5, 0.5, 0.5], ["Sn", "1d", 0, 0, 0.5], ["Sn", "2g", 0, 0.5, 0.854]], "relaxed_in": "r²SCAN", "starting_structure": "a calculated one from the Alexandria database"}, "values": {"plasma_frequency_eV": 4.28, "rms_fermi_velocity_1e5_m_per_s": 5.58, "resistivity_times_mean_free_path_1e-16_ohm_m2": 15.4, "lowest_plasma_frequency_eV": 3.29, "highest_plasma_frequency_eV": 4.7, "resistivity_times_mean_free_path_along_best_axis_1e-16_ohm_m2": 12.9, "resistivity_times_mean_free_path_along_worst_axis_1e-16_ohm_m2": 25.5}, "ground_state": {"method": "r²SCAN", "program": "dft", "energy_above_hull_meV_per_atom": 75, "magnetic_order": "none"}, "notes_on_the_results": {"notes": ["The plasma frequency is 4.70 eV in the ab plane and 3.29 along c, with a root mean square of 4.28. On their own k-mesh, these sums have 0.50 states per eV and atom at the Fermi level.", "The resistivity times λ is 12.9 × 10⁻¹⁶ Ω m² in the ab plane and 25.5 along c, with a harmonic mean of 15.4."]}, "run_times": {"this_property": ["r²SCAN single point with band energies (10 atoms, 196 k-points, bands at 42 k-points): 40 s on 4 vCPUs (Intel Xeon).", "r²SCAN single point with band energies, 8 runs (10 atoms, 196 k-points): from 16 s (bands at 105 k-points) to 78 s (bands at 1,507 k-points) on 16 vCPUs (Intel Xeon), summing to 5.0 min.", "BoltzTraP2, band interpolation and Boltzmann transport, 5 runs (10 atoms, 7 bands): from 3 s (42 irreducible k-points) to 14 s (1,507 irreducible k-points) on 4 vCPUs (AMD EPYC), summing to 29 s.", "Together these used 85 vCPU-minutes."]}}